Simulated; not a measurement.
{"formula": "YCuZn", "space_group": "P-62m", "property": "Bader charges", "method": {"name": "r²SCAN, with Bader's analysis of the density", "program": "our DFT code", "known_error": "In our tests on over 100 crystals, our DFT code's and VASP's mean charges of an element differed by 0.01 e in the median, and by about 0.3 e at most, in perchlorates, where our DFT code's match a calculation with all the electrons."}, "notes": ["Sites are numbered by element in the order of the structure's list, and are given only where an element's atoms differ by 0.05 e or more.", "A Bader charge is not an oxidation state: in a salt it's usually smaller, and in an alloy it also counts how the atoms share the space.", "Our own script averages the atoms' charges, and gives any maximum of the density on a bond between two like atoms of a non-metal or metalloid to those atoms.", "Electrons between the atoms, as in an electride, count as an atom's unless the density has a maximum there."], "structure": {"cell": {"a": 7.043, "c": 3.885}, "sites": [["Y", "3f", 0.4133, 0, 0], ["Cu", "1a", 0, 0, 0], ["Cu", "2d", "1/3", "2/3", 0.5], ["Zn", "3g", 0.7625, 0, 0.5]], "relaxed_in": "r²SCAN", "starting_structure": "a calculated one from the Alexandria database"}, "values": {"mean_charges_e": {"Y": 1.6, "Cu": -1.11, "Zn": -0.49}, "charges_of_unlike_sites_e": {"Cu1": -0.77, "Cu2": -1.28}, "mean_basin_volumes_Å3": {"Y": 16.0, "Cu": 20.4, "Zn": 19.2}}, "ground_state": {"method": "r²SCAN", "program": "our DFT code", "energy_above_hull_meV_per_atom": 8, "magnetic_order": "none"}, "run_times": {"this_property": ["Our DFT code, r²SCAN single point with Bader charges (9 atoms, 637 k-points): 36 s on 4 vCPUs (AMD EPYC)."]}}